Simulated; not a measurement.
{"fragment": "SiF(CH3)2", "formula": "SiC2H6F", "face": "Ru(0001)", "about": "Part of a network of reactions for the thermal atomic layer deposition of Ru on itself. The slab was cut from the crystal at rev-vdW-DF2's lattice (a = 2.711, c = 4.276 Å), and is 6.4 Å thick, with its lowest 50% of atoms held. In rev-vdW-DF2's tests of this slab with Cl, CO and an adatom, a finer k-mesh than the energies' moved an energy of adsorption by up to 0.01 eV (0.5%), a wider cell (where the site was the same) by 0.01 eV (0.6%), and more held layers by 0.07 eV (3.3%), where the percentages are of those energies' mean size.", "method": "Plane-wave PAW DFT. rev-vdW-DF2 made the structures and vibrations, from starts that learned potentials proposed, and r²SCAN+rVV10, optB88-vdW and RPBE are single points on those structures. optB88-vdW is close kin to rev-vdW-DF2, so their agreement shows little, and RPBE has no dispersion, so it binds large fragments too weakly. A star marks what is adsorbed. Each fragment is alone in its cell on a clean face, where a film that grows is crowded and rough. Energies are electronic, with no zero-point energy unless they say so. The slab is Ru64, with its lowest 32 atoms held, in a cell of 1.02 nm² by 25 Å, with a dipole correction. Its k-mesh is 2×2 shifted for structures and 3×3 shifted for energies, which are extrapolated from a Gaussian smearing of 0.2 eV. Each energy had a search for lower electronic states. rev-vdW-DF2's also tested for a magnet, and the other methods have spin only where it found one. Free molecules and solids were relaxed in rev-vdW-DF2 too, in cells and meshes of their own, and each method has one cutoff for them and the slab. Atoms count as bonded within 1.22 times the sum of their covalent radii plus 0.1 Å, and hollows of different stacking aren't told apart. Wavenumbers are with the slab held still, so by the reduced mass the stretch of a bond to one of its atoms is too low, by up to about half where that atom is much the lighter.", "search": "The learned potential PET-MAD relaxed 112 starts, which were made by docking it at random sites. It then tried 64 changes to the lowest. Another learned potential relaxed 144 more starts. DFT relaxed 5 of the proposed structures.", "known_errors": ["Against 9 binding energies of H, O and small molecules on Ru, Rh and Ir, derived from measurements, the mean absolute error was 0.33 eV (29% of the mean size) in rev-vdW-DF2, 0.49 (43%) in r²SCAN+rVV10, 0.33 (29%) in optB88-vdW and 0.29 (25%) in RPBE. In rev-vdW-DF2, all of them were too strong. RPBE's error is mostly that of NH₃ and two alkanes, which it binds too weakly or not at all. In rev-vdW-DF2, 7 differences between them of over 0.2 eV (0.61 on average) were 25% off, and 100% had the right sign. So rev-vdW-DF2 missed our pass mark (0.2 eV and 25%, with differences under 50% off and 85% right in sign). Trends between faces are barely tested. No measured case had a halogen, a precursor or a large ligand, or was on Mo or a compound.", "A random 75 early fragments were searched again, about three times as hard and from another seed. In rev-vdW-DF2 that found a state over 0.1 eV lower (3% of a mean formation energy) in 6 of them, by at most 0.8 eV. The larger ones among them had had about 50 to 65 starts on PET-MAD, where later ones have 112."], "formation_energy_eV": {"reaction": "2 CH4(g) + SiH4(g) + HF(g) → SiF(CH3)2* + 3.5 H2(g)", "rev-vdW-DF2": -2.0, "r²SCAN+rVV10": -2.32, "optB88-vdW": -2.01, "RPBE": -0.68, "range": "1.64 eV, 94% of their mean size (0.32 eV without RPBE)", "signs": "agree"}, "in_rev-vdW-DF2": {"bonded": "Si to 3 Ru; F to 1 Ru", "bonds_to_the_slab_Å": {"Si5–Ru(s)": [2.4, 2.81, 2.93], "F10–Ru(s)": [2.39]}, "own_bonds_Å": {"C1–Si5": 1.91, "Si5–C6": 1.88, "Si5–F10": 1.7}, "bader_charge_e": 0.04, "bader_charges_e": {"C1": -0.74, "Si5": 2.19, "C6": -0.7, "F10": -0.85}, "work_function_eV": {"clean": 5.3, "with_it": 4.76}, "d_band_centre_of_the_bonded_atoms_when_clean_eV": -1.46, "largest_move_of_a_slab_atom_Å": 0.07, "wavenumbers_cm-1": "50 71 89 117 162 170 190 231 248 269 331 598 635 666 691 720 766 811 1221 1270 1296 1388 1398 1403 2563 2932 2938 3015 3019 3032", "structure_Å": "C1 0.00 0.00 2.66; H2 -0.09 1.00 3.10; H3 0.87 0.09 1.94; H4 0.38 -0.72 3.41; Si5 -1.74 -0.63 2.18; C6 -2.85 -0.16 3.62; H7 -3.01 0.93 3.64; H8 -2.40 -0.48 4.57; H9 -3.84 -0.64 3.52; F10 -1.51 -2.30 2.39; Ru(s) 0.04 -0.15 0.06; Ru(s) -1.34 -2.55 0.02; Ru(s) -2.68 -0.17 0.03"}, "run_times": ["a search for a fragment's poses with the learned potential PET-MAD (74 atoms): 482 s on 16 vCPUs (Intel Xeon).", "relaxations with a learned potential, and not DFT (74 atoms): 17 s on one shared H100.", "rev-vdW-DF2 relaxation of a slab, 6 runs (64 to 74 atoms): 29 to 858 s each on 16 vCPUs (AMD EPYC, Intel Xeon).", "rev-vdW-DF2 single point on a slab, with a search for lower electronic states, 3 runs (64 to 74 atoms): 18 to 326 s each on 16 vCPUs (AMD EPYC).", "r²SCAN+rVV10 single point on a slab, with a search for lower electronic states, 2 runs (64 to 74 atoms): 115 to 221 s each on 16 vCPUs (AMD EPYC).", "optB88-vdW single point on a slab, with a search for lower electronic states, 2 runs (64 to 74 atoms): 35 to 134 s each on 16 vCPUs (AMD EPYC, Intel Xeon).", "RPBE single point on a slab, with a search for lower electronic states, 2 runs (64 to 74 atoms): 31 to 59 s each on 16 vCPUs (AMD EPYC).", "rev-vdW-DF2 force constants of an adsorbate by finite differences in the DFT code, 2 runs (74 atoms): 1,199 to 1,318 s each on 16 vCPUs (Intel Xeon)."]}